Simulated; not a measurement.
{"formula": "Y2PtGa8", "space_group": "P4/mmm", "property": "relaxed structure and formation energy", "method": {"name": "r²SCAN", "program": "dft", "known_error": "On alloys and other crystals with few anions or none in our tests, it missed measured formation enthalpies by 0.05 eV per atom and volumes by 1.5% on average. Its competing phases and elements may have used any of our builds. Put on one zero, their energies agreed within 0.13 meV per atom in nine of ten, but about one magnetic run in fifty ended in another state."}, "notes": ["A learned potential took the relaxation's first steps, and DFT finished it. No distortion of lower symmetry was looked for, except any that an order of spins or orbitals brings, so the crystal may be unstable against one.", "The values with spin–orbit coupling rest on a further run, with no atom moved. All the others leave it out.", "The hull is built from a list of measured and predicted phases of these elements, in the same method. Most of those were relaxed by a learned potential and then loosely by DFT, which in a few left the potential's cell as it was.", "In our tests the cohesive energies of 22 transition metals missed by 0.4 eV per atom on average, and a compound carries its elements' errors in proportion.", "The states at the Fermi level are averaged over about 0.1 eV.", "A label such as Ga1 counts that element's sites, in the structure's order.", "The formation energy is relative to hcp Y (ferromagnetic in r²SCAN, unlike the real metal; the moments lower that metal by about 40 meV per Y atom), fcc Pt and α-Ga.", "Our list of phases has no other structure of this formula, so none was compared."], "structure": {"cell": {"a": 4.314, "c": 11.045}, "sites": [["Y", "2g", 0, 0, 0.3108], ["Pt", "1a", 0, 0, 0], ["Ga", "2e", 0, 0.5, 0.5], ["Ga", "2h", 0.5, 0.5, 0.3029], ["Ga", "4i", 0, 0.5, 0.126]], "relaxed_in": "r²SCAN", "before_relaxation": {"source": "a calculated one from the Alexandria database", "space_group": "P4/mmm", "cell": {"a": 4.342, "c": 11.167}, "sites": [["Y", "2g", 0, 0, 0.3096], ["Pt", "1a", 0, 0, 0], ["Ga", "2e", 0, 0.5, 0.5], ["Ga", "2h", 0.5, 0.5, 0.3067], ["Ga", "4i", 0, 0.5, 0.1262]]}}, "values": {"formation_energy_eV_per_atom": -0.58, "energy_above_hull_meV_per_atom": 34, "cohesive_energy_eV_per_atom": 3.91, "band_gap_eV": 0.0, "states_at_fermi_level_per_eV_per_atom": 0.34, "unenhanced_sommerfeld_coefficient_mJ_per_K2_per_mol_of_atoms": 0.79, "density_g_per_cm3": 7.52, "volume_Å3_per_atom": 18.69, "magnetic_order": "none", "formation_energy_with_spin_orbit_eV_per_atom": -0.577, "band_gap_with_spin_orbit_eV": 0.0, "states_at_fermi_level_with_spin_orbit_per_eV_per_atom": 0.34, "dimensions_of_bonding": 3, "is_polar": false, "nearest_neighbours_Å": {"Pt–Ga": 2.57, "Ga–Ga": 2.78, "Y–Ga": 2.97}, "neighbours": {"Y": "12 Ga (4 at 2.97, 4 at 3.00 and 4 at 3.05 Å)", "Pt": "8 Ga at 2.57 Å [cube]", "Ga1": "4 Y at 3.00 Å and 8 Ga (4 at 3.05 and 4 at 3.06 Å) [cuboctahedron]", "Ga2": "8 Ga (4 at 2.91 and 4 at 3.06 Å) and 4 Y at 3.05 Å [cuboctahedron]", "Ga3": "2 Pt at 2.57 Å, 7 Ga (1 at 2.78, 2 at 2.91 and 4 at 3.05 Å) and 2 Y at 2.97 Å"}, "shortest_distances_of_other_pairs_Å": {"Y–Pt": 3.43}, "lowest_mixture_of_other_formulas": [{"formula": "Y4Pt3Ga16", "space_group": "P4/mmm", "share_of_atoms": 0.597, "formation_energy_eV_per_atom": -0.674, "structure_is_from": "Alexandria"}, {"formula": "Y4PtGa12", "space_group": "Im-3m", "share_of_atoms": 0.221, "formation_energy_eV_per_atom": -0.672, "structure_is_from": "the Materials Project"}, {"formula": "YGa6", "space_group": "P4/nbm", "share_of_atoms": 0.182, "formation_energy_eV_per_atom": -0.345, "structure_is_from": "the Materials Project"}], "energy_above_that_mixture_meV_per_atom": 34}, "notes_on_the_results": {"notes": ["The relaxed crystal is itself among the listed phases, one from Alexandria.", "No moments survive from a start with parallel spins."]}, "run_times": {"relaxation_and_ground_state": ["The learned potential PET-MAD, first guess at the structure, which DFT may not use (11 atoms): 13 s on 4 vCPUs (AMD EPYC).", "r²SCAN single point, 4 runs (11 atoms): from 11 s (144 k-points, light settings) to 20 s (432 k-points) on 4 vCPUs (AMD EPYC), summing to 59 s.", "r²SCAN relaxation, 2 runs (11 atoms): 8 s (196 k-points, 5 steps) and 12 s (432 k-points, 4 steps) on 16 vCPUs (AMD EPYC).", "r²SCAN single point with band energies (11 atoms, 256 k-points, bands at 121 k-points): 12 s on 16 vCPUs (AMD EPYC).", "r²SCAN single point with density of states (11 atoms, 147 k-points, 1,176-point k-mesh for the density of states): 11 s on 16 vCPUs (AMD EPYC).", "r²SCAN+SOC single point with density of states (11 atoms, 147 k-points, 1,176-point k-mesh for the density of states): 31 s on 16 vCPUs (AMD EPYC).", "Together these used 25 vCPU-minutes."]}}